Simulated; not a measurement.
{"formula": "Nb10Si7", "space_group": "P-31m", "property": "electric field gradients and quadrupole couplings", "method": {"name": "r²SCAN", "program": "dft", "known_error": "In our tests on 74 crystals, 83 quadrupole couplings of various elements lay typically 10% from the measured ones, and within 25% four times in five, though small ones can be far off."}, "notes": ["The gradients are for atoms at rest. Vzz is the tensor's principal value of largest size. A coupling is the size of eQVzz/h, for the isotope's tabulated quadrupole moment Q (Stone, IAEA, INDC(NDS)-0833, 2021). A site's number counts its element's sites in the structure's order."], "caution": "Some of these results are doubtful; see the notes after them.", "values": {"sites": {"Nb1": {"Vzz_1e21_V_per_m2": -4.99, "asymmetry": 0.0, "Vzz_axis": "along c (towards a neighbouring Nb)", "isotope": "93Nb", "quadrupole_coupling_size_MHz": 38.6, "highest_NQR_line_MHz": 6.44}, "Nb2": {"Vzz_1e21_V_per_m2": -3.13, "asymmetry": 0.0, "Vzz_axis": "along c (towards a neighbouring Nb)", "isotope": "93Nb", "quadrupole_coupling_size_MHz": 24.2, "highest_NQR_line_MHz": 4.03}, "Nb3": {"Vzz_1e21_V_per_m2": 3.68, "asymmetry": 0.46, "Vzz_axis": "at 67° to its shortest bond (to Si)", "isotope": "93Nb", "quadrupole_coupling_size_MHz": 28.5, "highest_NQR_line_MHz": 4.67}, "Si1": {"Vzz_1e21_V_per_m2": -1.59, "asymmetry": 0.0}, "Si2": {"Vzz_1e21_V_per_m2": 3.29, "asymmetry": 0.59}}}, "structure": {"cell": {"a": 7.682, "c": 5.315}, "sites": [["Nb", "2c", "1/3", "2/3", 0], ["Nb", "2d", "1/3", "2/3", 0.5], ["Nb", "6k", 0.2616, 0, 0.2664], ["Si", "1a", 0, 0, 0], ["Si", "6k", 0.3929, 0, 0.7518]], "relaxed_in": "r²SCAN", "starting_structure": "a guess, made by putting other elements into another crystal's structure, and relaxing or resizing it with learned potentials"}, "ground_state": {"method": "r²SCAN", "program": "dft", "energy_above_hull_meV_per_atom": 47, "magnetic_order": "none"}, "notes_on_the_results": {"notes": ["By Löwdin's projections, Nb1's d orbitals hold 4.41 electrons, and dxy + dx²−y² − (dxz + dyz)/2 − dz² is −0.15, with z along the axis of Vzz; Nb2's d orbitals hold 4.40 electrons, and dxy + dx²−y² − (dxz + dyz)/2 − dz² is −0.09, with z along the axis of Vzz; Nb3's d orbitals hold 4.43 electrons, and dxy + dx²−y² − (dxz + dyz)/2 − dz² is +0.10, with z along the axis of Vzz. These counts move charge from anions to cations, so they compare only between sites with like neighbours, and to about 0.03 electron. A positive imbalance makes Vzz more positive, but uneven p orbitals, which aren't counted, often outweigh it.", "At Si1 and Si2, a coarser mesh of k-points may change the gradient by up to a quarter, or by 0.04 × 10²¹ V/m² where it is small."]}, "run_times": {"this_property": ["r²SCAN single point with electric field gradients, 2 runs (17 atoms): 8 s (768 k-points) and 8 s (490 k-points) on 16 vCPUs (AMD EPYC).", "r²SCAN single point (17 atoms, 490 k-points): 16 s on 16 vCPUs (AMD EPYC).", "Together these used 8.5 vCPU-minutes."]}}